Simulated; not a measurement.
{"formula": "CdBe2Se3", "space_group": "Fdd2", "property": "point defect", "of": {"defect": "Al on Be's site", "site": ["Be", "8a", 0, 0, 0.4989]}, "method": {"name": "r²SCAN supercell at one k-point, searched from several starting structures in PBEsol, corrected for its size, and set against HSE06's band edges", "program": "VASP 6.6.1, with our DFT code for the band edges and the permittivity, and pydefect 0.10.1 for the correction"}, "notes": ["The remaining notes are on the crystal's structure and ground state.", "The gap in r²SCAN is typically 20 to 30% too narrow, by our tests."], "caution": "Some of these results are doubtful; see the notes after them.", "values": {"host_band_gap_eV": 3.34, "stable_charges": null, "transition_levels": [{"charges": "+1/0", "above_valence_band_eV": null, "below_conduction_band_eV": null}, {"charges": "0/-1", "above_valence_band_eV": null, "below_conduction_band_eV": null}], "formation_energy_with_fermi_level_at_valence_band_top_eV": {"+1": -1.56, "0": null, "-1": 4.36}, "formation_energy_with_fermi_level_in_mid_gap_eV": 0.11, "growth_for_these_energies": {"favours_the_defect": "most", "chemical_potentials_from_elements_at_0_K_eV": {"Al": -0.35, "Be": -0.35}, "in_equilibrium_with": ["the phases into which the crystal would decompose, in its place", "elemental Cd", "solid BeSe from the Materials Project", "solid CdSe from the Materials Project", "solid CdAl₂Se₄ from the Materials Project"]}, "unpaired_electrons": {"+1": 0, "0": 1, "-1": 0}}, "structure": {"cell": {"a": 7.817, "b": 23.376, "c": 10.769}, "sites": [["Cd", "16b", 0.0056, 0.172, 0], ["Be", "8a", 0, 0, 0.0007], ["Be", "8a", 0, 0, 0.4989], ["Be", "16b", 0.0016, 0.1649, 0.4972], ["Se", "16b", 0.0033, 0.2635, 0.1389], ["Se", "16b", 0.0268, 0.4243, 0.6218], ["Se", "16b", 0.0283, 0.082, 0.6102]], "relaxed_in": "r²SCAN", "starting_structure": "a calculated one from the Alexandria database"}, "ground_state": {"method": "r²SCAN", "program": "our DFT code", "energy_above_hull_meV_per_atom": 52, "magnetic_order": "none"}, "notes_on_the_results": {"notes": ["Charges from +1 to −1 were calculated, in a supercell of 72 atoms whose images lie 10.8 Å apart. There, at one mean-value k-point, away from Γ, VASP relaxed 13 defect structures with PBEsol, and then, with r²SCAN, the best at each charge that the defect held. A relaxation stops, often at its first step in the second functional, once it is predicted to gain under 4 meV more in the first or 8 meV in the second, and that gain is counted. One that runs out of steps may have up to 50 meV left. The size correction (after Kumagai and Oba) uses a static permittivity of 8.8 to 9.3 by axis. Of three sites it is on the one that is lowest at a charge of +1, by 0.08 and 0.09 eV in PBEsol. Its other charges were started only there, and on another site its levels may differ.", "Aligned by the mean electrostatic potential, HSE06's valence-band top lies 0.31 eV below r²SCAN's, and its conduction-band bottom 0.11 eV above r²SCAN's, whose gap is 2.92 eV with the supercell's settings. Unless it is said below, a deep level stays put while those edges move, so its depth changes by that edge's shift.", "The charges' crossing (+1/−1) lies 2.96 eV above the valence-band top.", "At a charge of +1, it has 4 Se at 2.38 to 2.41 Å, where Be had 4 Se at 2.27 to 2.33 Å. At a charge of −1, it has 4 Se at 2.52 to 2.77 Å and 1 Cd at 2.69 Å, where Be had 4 Se at 2.27 to 2.33 Å, and lies 0.6 Å off the site, and one Se atom has moved 0.7 Å away from the defect's site. At a charge of 0 the defect has the localised electron. 29% of its orbital is on one Al, with 41% in all on three Se nearby. The Al's 4 bonds to Se, of 2.38 to 2.41 Å, lengthen by between 0.12 and 0.17 Å. The Al moves 0.28 Å relative to those neighbours.", "These energies put the crystal 52 meV per atom above its competing phases of other formulas, so it is taken as level with them, which narrows the chemical potentials' range or fixes them.", "The following capture's numbers are only for information, and aren't settled, since the energy of one of its two charges isn't. At a charge of 0 the defect can capture a hole from the valence-band top, which frees 2.81 eV. The atoms then move, by 5.3 amu^½ Å in mass-weighted distance, and give 0.85 eV to phonons, so the emission peaks at 1.97 eV. Of that relaxation, 0.10 eV is the correction for the cell's size, mostly for the ions' polarisation beyond it. The motion and its forces are only those within the cell. By the forces that set off that motion, the phonons' mean energy is 27 meV, and so the Huang–Rhys factor is 31. That makes the band 0.36 eV wide at half its height in the cold, and 0.52 eV at 300 K. The two states' parabolas cross 1.1 eV up, which is the classical barrier to capture without light. Any error in HSE06's gap passes into these energies.", "At a charge of 0 the electron is loosely trapped. In our tests such ones came out up to 1.1 eV deeper than in HSE06, so that charge's energy and levels aren't settled.", "These numbers aren't settled, and are only for information. The charges that came out stable are +1, 0 and −1. With the Fermi level at the valence-band top, the formation energy came out at 1.25 eV at a charge of 0. A localised carrier's energy is from an orbital of the distorted cell without it, and moves with its band edge from r²SCAN to HSE06. Counted from the valence-band top, the runs put the level (+1/0) at 2.81 eV and the level (0/−1) at 3.10 eV.", "With the Fermi level less than 1.56 eV above the valence-band top its energy is below zero, so it would form until it had pushed the Fermi level back. No growth is in equilibrium with so unstable a crystal. Its own atoms' chemical potentials are on average 0.05 eV higher than those that are used, and one element's may be many times that, which would shift the formation energies, but not the levels.", "Only the nearest neighbours are listed, so longer bonds may be left out. HSE06 often makes so wide a gap too narrow, by a few tenths of an eV or, in the widest, by over 2 eV, so levels may lie further from one edge or both than is given, and one just inside the true gap may be missed. The edges' error also passes into the formation energies of charged states, and of those with a shallow or localised carrier."], "on_the_method": {"known_error": "Twenty donors' levels were 0.15 eV from measured ones on average, but the seven deeper than 0.1 eV were 0.4 off and the worst 1.4; formation energies were 0.5 eV off for Schottky and Frenkel pairs, nearly all in halides, and a like calculation of neutral oxygen vacancies was 0.8 eV off."}}, "run_times": {"this_property": ["Our DFT code, r²SCAN single point (24 atoms, 25 k-points): 26 s on 4 vCPUs (AMD EPYC).", "Our DFT code, HSE06 single point with band energies (24 atoms, 25 k-points, bands at 2 k-points): 4.1 min on 16 vCPUs (AMD EPYC).", "Our DFT code, r²SCAN single point with band energies (24 atoms, 48 k-points, bands at 4 k-points): 36 s on 4 vCPUs (AMD EPYC).", "Our DFT code, r²SCAN DFPT Γ-point phonons, permittivity and Born charges with their ground state (24 atoms, 32 k-points, further k-points of its own for the field's response): 3.4 min on 16 vCPUs (AMD EPYC).", "pydefect, finite-size charge corrections, 18 runs: 2 to 4 s each on 4 vCPUs, summing to 52 s.", "Its runs, timed or not, include those on the perfect crystal, and any on an element, but not those behind its hull of competing phases."]}}